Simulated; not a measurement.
{"formula": "CsTlSc2S4", "space_group": "P-6m2", "property": "electric field gradients and quadrupole couplings", "method": {"name": "r²SCAN", "program": "dft", "known_error": "In our tests on 74 crystals, 83 quadrupole couplings of various elements lay typically 10% from the measured ones, and within 25% four times in five, though small ones can be far off."}, "notes": ["The gradients are for atoms at rest. Vzz is the tensor's principal value of largest size. A coupling is the size of eQVzz/h, for the isotope's tabulated quadrupole moment Q (Stone, IAEA, INDC(NDS)-0833, 2021). A site's number counts its element's sites in the structure's order.", "Spin–orbit coupling is left out, which can move the gradients at and beside Tl. In our tests it moved some heavy elements' by next to nothing, and Bi's in Bi₂Se₃ by over half.", "We haven't compared a gradient at Tl with measurement, so the known error doesn't cover it.", "The remaining notes are on the crystal's structure and ground state.", "The gap in r²SCAN is typically 20 to 30% too narrow, by our tests."], "structure": {"cell": {"a": 3.834, "c": 15.414}, "sites": [["Cs", "1a", 0, 0, 0], ["Tl", "1d", "1/3", "2/3", 0.5], ["Sc", "2i", "2/3", "1/3", 0.2594], ["S", "2g", 0, 0, 0.3498], ["S", "2h", "1/3", "2/3", 0.1687]], "relaxed_in": "r²SCAN", "starting_structure": "a calculated one from the Open Quantum Materials Database"}, "values": {"sites": {"Cs": {"Vzz_1e21_V_per_m2": -22.0, "asymmetry": 0.0, "isotope": "133Cs", "quadrupole_coupling_size_MHz": 1.82, "highest_NQR_line_MHz": 0.391}, "Tl": {"Vzz_1e21_V_per_m2": -9.53, "asymmetry": 0.0}, "Sc": {"Vzz_1e21_V_per_m2": 0.63, "asymmetry": 0.0, "Vzz_axis": "along c", "isotope": "45Sc", "quadrupole_coupling_size_MHz": 3.35, "highest_NQR_line_MHz": 0.719}, "S1": {"Vzz_1e21_V_per_m2": 0.86, "asymmetry": 0.0, "isotope": "33S", "quadrupole_coupling_size_MHz": 1.44, "highest_NQR_line_MHz": 0.718}, "S2": {"Vzz_1e21_V_per_m2": -0.48, "asymmetry": 0.0, "isotope": "33S", "quadrupole_coupling_size_MHz": 0.814, "highest_NQR_line_MHz": 0.407}}}, "ground_state": {"method": "r²SCAN", "program": "dft", "energy_above_hull_meV_per_atom": 8, "magnetic_order": "none"}, "run_times": {"this_property": ["r²SCAN single point with electric field gradients (8 atoms, 300 k-points): 17 s on 4 vCPUs (Intel Xeon)."]}}